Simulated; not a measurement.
{"formula": "CuCrO4", "space_group": "C2/c", "property": "electronic permittivity and Born charges", "method": {"name": "HSE06 perturbation theory, with the ions held, on the structure from r²SCAN, in its magnetic order", "program": "dft", "known_error": "In our tests of HSE06 on 15 magnetic insulators, beside four in which it gave no value or didn't finish, the electronic permittivity was typically 6% from the measured one, and no crystal's mean error was much over 10%, except in two compounds of Eu, whose values were 20 and 51% too high."}, "notes": ["The indices and the reflectance, at normal incidence, hold well below the gap and above the vibrations, and the polarisability is by Clausius and Mossotti's relation. A single permittivity is a mean over directions, and the single index and the reflectance follow from the mean electronic permittivity. The principal indices are listed lowest first, and the birefringence is their spread.", "Tensors have x along a and y in the plane of a and b, and a Born tensor is that of the atom at its site's listed position, with a row for each direction of the field. An element's sites are numbered in the structure's order.", "The structure's stability wasn't tested in HSE06.", "The remaining notes are on the crystal's structure and ground state.", "r²SCAN can choose the wrong magnetic order, or give one to a crystal that really has none."], "caution": "Some of these results are doubtful; see the notes after them.", "structure": {"cell": {"a": 8.544, "b": 4.722, "c": 8.626, "beta": 90.81}, "sites": [["Cu", "4c", 0.25, 0.25, 0], ["Cr", "4e", 0, 0.0272, 0.25], ["O", "8f", 0.0586, 0.2286, 0.1063], ["O", "8f", 0.1454, 0.174, 0.8109]], "relaxed_in": "r²SCAN", "starting_structure": "a calculated one from the Open Quantum Materials Database"}, "values": {"electronic_permittivity": 3.87, "refractive_index": 1.97, "principal_refractive_indices": [1.762, 2.051, 2.071], "birefringence": 0.309, "reflectance_below_the_gap": 0.106, "electronic_polarisability_Å3_per_formula_unit": 10.2, "electronic_permittivity_tensor": [[4.23, 0, -0.04], [0, 3.1, 0], [-0.04, 0, 4.27]], "born_charges_e": [{"site": "Cu", "mean": 2.35, "tensor": [[2.9, 0.51, 0.46], [1.11, 1.21, 0.47], [-0.53, 0.13, 2.93]]}, {"site": "Cr", "mean": 3.93, "tensor": [[4.05, 0, -0.71], [0, 3.6, 0], [0.7, 0, 4.14]]}, {"site": "O1", "mean": -1.57, "tensor": [[-1.3, -0.82, 1.18], [-0.64, -1.18, 1.05], [1.07, 1.16, -2.25]]}, {"site": "O2", "mean": -1.56, "tensor": [[-2.18, -1.24, -1.05], [-1.19, -1.23, -0.65], [-1.16, -0.87, -1.29]]}]}, "ground_state": {"method": "r²SCAN", "program": "dft", "energy_above_hull_meV_per_atom": 51, "magnetic_order": "antiferromagnetic"}, "notes_on_the_results": {"notes": ["Where the gap without exact exchange is narrow or closed, as it is here, HSE06's electronic permittivity can be far off.", "The remaining notes are on the crystal's structure and ground state.", "The crystal's relaxation moved far from the starting structure.", "The crystal lies 51 meV per atom above another structure of this formula, one from our own calculations in space group C2/c too but with its atoms arranged differently.", "Another structure of this formula, one from the Materials Project in space group Cmcm, lies 39 meV per atom below the crystal.", "Without a U, the gap in r²SCAN of a compound with moments on an open d shell can be several times too narrow."]}, "run_times": {"this_property": ["HSE06 single point (24 atoms, 24 k-points, spin-polarised): 2.2 min on 16 vCPUs (Intel Xeon).", "HSE06 DFPT permittivity and Born charges with their ground state (24 atoms, 24 k-points, further k-points of its own for the field's response, spin-polarised): 12 min on 32 vCPUs (Intel Xeon).", "Together these used 7.2 vCPU-hours."]}}